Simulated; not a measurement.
{"formula": "Ba3Tb2IrO9", "space_group": "P-3m1", "property": "magnetic ground state among collinear orders", "method": {"name": "r²SCAN", "program": "our DFT code", "known_error": "On insulators without a U in our tests, it told rightly whether a magnet has a net moment or is an antiferromagnet in 124 of 135, missed measured ordered moments by 0.4 μB on average, and gave an order to 9 of 22 that really have none. Its competing phases and elements may have used any of our builds. Put on one zero, their energies agreed within 0.13 meV per atom in nine of ten, but about one magnetic run in fifty ended in another state."}, "notes": ["The moments are spins alone, and a site's is that within a sphere whose radius is about 0.4 of its atom's shortest bond. That holds only a third to three quarters of a 4d or 5d ion's spin.", "A label such as O2 counts that element's sites, in the structure's order.", "The values with spin–orbit coupling rest on a further run, with no atom moved and the spins started along c. All the others leave it out. That run, and the one without it on the same k-points, are VASP's in r²SCAN, since our DFT code can't add it with our PAW files that hold 4f electrons in the core. VASP's hold them there too.", "Tb is calculated as trivalent, with its 4f electrons held in the core, so their moment and levels are left out. Its PAW file is pslibrary's, regenerated with an added f projector that was set by agreement with VASP.", "Tb's filled 4f level can really lie above the anions' bands, and narrow the gap greatly.", "With spin–orbit coupling a gap in r²SCAN is usually too narrow, so it needn't be nearer the real one than the gap without.", "The ground state's values with spin–orbit coupling are our DFT code's without it, plus the changes that VASP finds in r²SCAN, since our DFT code can't add it with our PAW files that hold 4f electrons in the core.", "The magnetic orders were compared without spin–orbit coupling, which is strong on Ir, and can change which is lowest."], "caution": "Some of these results are doubtful; see the notes after them.", "values": {"magnetic_order_without_4f_moments": "antiferromagnetic", "kind_of_order_is_decided_in_this_method": true, "net_moment_without_4f_moments_μB_per_formula_unit": 0.0, "site_moments_without_4f_moments_μB": {"Ir": [1.17, -1.17], "O2": [0.16, -0.16]}, "with_spin_orbit": {"sizes_of_spin_moments_without_4f_moments_μB": {"Ir": 1.11, "O": {"from": 0.0, "to": 0.16}}}, "without_it_on_the_same_k_points": {"sizes_of_spin_moments_without_4f_moments_μB": {"Ir": 1.18, "O": {"from": 0.0, "to": 0.16}}}, "list_of_orders": [{"order": "the ground state's order (spins opposed in 2/3 of the Ir–Ir pairs at 6.05 Å and none at 7.36 Å)", "energy_meV_per_magnetic_atom": -31}, {"order": "spins opposed in 2/3 of the Ir–Ir pairs at 6.05 Å and all at 7.36 Å", "energy_meV_per_magnetic_atom": -30}, {"order": "spins opposed in none of the Ir–Ir pairs at 6.05 Å and all at 7.36 Å", "energy_meV_per_magnetic_atom": -2.4}, {"order": "parallel spins", "energy_meV_per_magnetic_atom": 0}]}, "structure": {"cell": {"a": 6.055, "c": 7.363}, "sites": [["Ba", "1a", 0, 0, 0], ["Ba", "2d", "1/3", "2/3", 0.3161], ["Tb", "2d", "1/3", "2/3", 0.8266], ["Ir", "1b", 0, 0, 0.5], ["O", "3e", 0.5, 0, 0], ["O", "6i", 0.1513, 0.8487, 0.6495]], "relaxed_in": "r²SCAN", "starting_structure": "a guess, made by putting other elements into another crystal's structure, and relaxing or resizing it with learned potentials"}, "ground_state": {"method": "r²SCAN", "program": "our DFT code", "energy_above_hull_meV_per_atom": 0}, "notes_on_the_results": {"notes": ["By their coarse meshes of k-points, the list's energies can be several meV off.", "Spins are opposed in 2/3 of the Ir–Ir pairs at 6.05 Å and in none at 7.36 Å. The spins form alternating (100) layers, 5.2 Å apart. With its spins parallel, the net moment is 3.00 μB per formula unit, which counts the spin outside the spheres too.", "This is the lowest state found from five collinear starts. The list's distances and energies, per Ir, are from rougher runs with fewer k-points, on the structure relaxed from parallel spins. With the full k-points, and relaxed only where that promised a gain, this state lies 31 meV per Ir below parallel spins. Relaxing this order promised next to no gain, so its structure is the one to which the parallel start relaxed. The list leaves out the state without moments, which lies at +623.", "The ground state's band edges weren't searched for again with spin–orbit coupling, so its gap with that may be too wide.", "Without a U, the gap in r²SCAN of a compound with moments on an open d shell can be several times too narrow."]}}